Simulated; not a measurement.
{"material": "amorphous As₃₇Ge₂₈Te₃₅", "family": "selector and phase-change alloys", "design": {"base": "Ge", "second": "Te", "second_percent": 35, "third": "As", "third_percent": 37, "fourth": null, "fourth_percent": 0}, "nominal_atomic_percent": {"As": 37.0, "Ge": 28.0, "Te": 35.0}, "method": "One cell of this glass, which learned potentials quenched from the melt and DFT then relaxed. One cell's values scatter about the glass's. The melts were cooled under a load, which was chosen to bring six trial glasses near their measured densities. So fast a quench leaves more disorder than a real glass has, and the composition may really crystallise or unmix. The cells were relaxed in r²SCAN+rVV10 at one k-point, without spin, first by VASP and then more tightly by our DFT code, which moved this cell's atoms by up to 0.06 Å. The density, the neighbours, the spectrum and HSE06's levels are our DFT code's, of the cells as it left them. The moduli, the formation energy and any dielectric constant are VASP's, of the cells as VASP had left them. A cell counts as relaxed if no force is over 0.15 eV/Å. A learned potential proposes how the ions follow a strain or a field, and directions in which it slides are pinned. That can leave one cell's modulus a fifth too high. The moduli are Voigt's averages, an upper bound. Neighbours are counted within 0.4 Å of the sum of their covalent radii but not across four-membered rings, and their means are over the atoms. The mean bond length averages each kind of bond's median. The formation energy is from the elements' crystals and molecules, whose runs had their own cutoff and k-meshes, with no correction. The electrons' responses are plain r²SCAN's. The spectrum is our DFT code's, of independent electrons on a 2×2×2 mesh, with the empty bands raised by HSE06's shift. Tauc's line is fitted where α is 100,000 to 400,000 per cm. The index is at 1550 nm, from that spectrum alone. The index leaves out the defects' absorption, below the Tauc gap or under 0.25 eV in r²SCAN. A nearly gapless cell's index can be a fifth from the others'. In plain r²SCAN this cell's gap is 0.31 eV at Γ, but 0.16 eV on the spectrum's mesh, so a gap at Γ overstates its band gap.", "check_against_measurements": {"summary": "Against measurements on chalcogenide films and glasses, this method's mean error, and its root-mean-square error in a change, were: density 3% low and 4% (32 cases, and 1 with no value); Young's modulus 14% low and 20% (32 cases); index 7% high and 11% (18 cases); dielectric constant κ 4% high and 24% (8 cases, and 2 with no value); Tauc gap 22% low and 29% (27 cases). Over amorphous materials of all sorts, they were 1% high and 2% for 50 bond lengths, and 1% high and 13% for 53 coordination numbers. Between like materials the Tauc gap did no better than predicting no change. There were too few cases to judge dielectric constant κ. No formation energy or thermal conductivity was compared. The check didn't have our DFT code's relaxation, spectra and levels, so the errors with those are untested.", "properties": {"density": {"bar": "met", "least_change_taken_as_resolved": "10%"}, "Young's modulus": {"bar": "missed, with an error in a change of 20%, against a bar of 13% and 44% for predicting no change", "least_change_taken_as_resolved": "22%"}, "refractive index": {"bar": "missed, with an error in a change of 11%, against a bar of 3.5% and 22% for predicting no change", "least_change_taken_as_resolved": "13%"}, "mean bond length": {"bar": "missed, with an error in a change of 2.7% among films, against a bar of 2% and 22% for predicting no change", "least_change_taken_as_resolved": "4%"}, "mean coordination number": {"bar": "missed, with an error in a change of 13% (15% among films), against a bar of 10% and 69% for predicting no change", "least_change_taken_as_resolved": "17%"}}, "failed": {"Tauc gap, between like materials": "an error in a change of 29%, against a bar of 9% and 24% for predicting no change"}}, "atoms_in_the_cell": {"As": 36, "Ge": 27, "Te": 34}, "density_g_per_cm3": 5.332, "youngs_modulus_gpa": null, "mean_coordination": 2.948, "mean_bond_length_angstrom": 2.582, "formation_energy_ev_per_atom": 0.09, "refractive_index": 4.427, "tauc_gap_ev": 0.531, "bulk_modulus_gpa": null, "shear_modulus_gpa": null, "hse06_gap_between_levels_at_gamma_ev": 0.506, "failures": ["It gave no response to a field. As VASP had left it, its gap in r²SCAN is under 0.25 eV, which is too narrow for a finite field."], "structure_from_the_learned_potential": {"cubic_cell_side_angstrom": 14.158, "positions_angstrom": {"As": [[4.208, 9.022, 7.705], [3.065, 9.903, 1.835], [12.879, 13.388, 5.993], [5.418, 1.597, 11.115], [12.928, 9.927, 12.287], [13.232, 4.452, 4.77], [13.511, 4.782, 12.951], [3.679, 4.322, 13.094], [10.838, 5.961, 6.98], [0.945, 0.018, 6.852], [10.74, 3.596, 7.697], [12.158, 2.512, 5.924], [11.219, 13.212, 11.541], [12.838, 6.175, 8.416], [13.171, 2.038, 1.416], [9.063, 6.802, 8.532], [11.236, 2.504, 14.058], [8.327, 9.283, 3.235], [11.31, 0.25, 2.972], [8.621, 5.458, 5.082], [12.013, 3.877, 2.677], [12.013, 12.819, 8.301], [6.618, 4.382, 4.16], [2.706, 2.805, 9.678], [7.434, 11.836, 7.109], [10.549, 2.365, 4.049], [9.168, 10.583, 10.272], [14.024, 11.372, 5.046], [7.308, 8.97, 10.219], [5.294, 12.166, 10.265], [1.544, 11.75, 6.856], [3.164, 4.986, 10.8], [7.781, 14.086, 8.184], [9.827, 0.81, 1.053], [2.161, 4.5, 2.039], [5.135, 3.003, 9.104]], "Ge": [[9.924, 13.058, 13.621], [3.636, 1.613, 1.915], [2.442, 7.439, 13.566], [12.995, 9.929, 0.739], [1.246, 6.683, 1.508], [5.943, 3.497, 12.551], [7.603, 0.513, 10.664], [2.353, 12.172, 2.688], [12.405, 8.079, 9.996], [11.466, 1.462, 11.807], [6.001, 10.479, 8.684], [10.489, 9.648, 12.178], [7.521, 7.065, 6.62], [10.33, 8.909, 8.832], [13.285, 12.338, 12.496], [6.954, 4.774, 1.807], [9.521, 7.167, 3.457], [5.503, 0.869, 7.921], [7.748, 2.111, 4.607], [3.666, 10.873, 11.649], [5.954, 12.721, 5.219], [0.701, 3.474, 0.366], [5.006, 6.895, 12.87], [7.693, 8.283, 0.924], [13.956, 0.015, 9.105], [1.257, 3.495, 4.09], [13.048, 9.704, 6.533]], "Te": [[3.66, 13.34, 8.668], [6.491, 8.87, 5.017], [1.674, 8.342, 3.445], [1.2, 13.112, 11.1], [6.72, 2.478, 0.645], [9.899, 10.601, 0.439], [0.939, 6.331, 11.546], [13.673, 12.735, 0.857], [2.512, 1.882, 13.466], [5.936, 9.472, 12.516], [2.716, 9.079, 9.869], [8.178, 3.191, 7.13], [1.349, 0.959, 3.455], [7.483, 13.035, 12.698], [5.347, 6.846, 1.427], [3.163, 4.369, 5.661], [13.658, 10.84, 8.828], [13.322, 2.354, 10.17], [9.262, 5.861, 1.142], [9.814, 12.55, 4.032], [10.656, 7.045, 11.831], [5.294, 6.586, 7.948], [4.365, 13.213, 1.3], [12.848, 6.619, 0.871], [1.483, 9.892, 13.895], [7.177, 12.795, 2.873], [9.255, 2.503, 10.917], [5.099, 1.073, 5.372], [10.484, 9.811, 6.375], [3.723, 11.377, 4.927], [0.258, 7.5, 6.821], [12.003, 7.857, 3.494], [7.257, 5.555, 11.829], [1.401, 4.076, 7.762]]}}, "structure_relaxed_by_dft": {"cubic_cell_side_angstrom": 14.097, "positions_angstrom": {"As": [[4.151, 9.031, 7.713], [3.184, 9.74, 1.911], [12.759, 13.466, 5.899], [5.393, 1.548, 11.036], [13.009, 9.856, 12.238], [13.349, 4.404, 4.829], [13.409, 4.737, 12.954], [3.656, 4.165, 13.088], [10.752, 5.967, 6.785], [0.882, 0.143, 6.811], [10.726, 3.625, 7.626], [12.208, 2.48, 5.959], [11.136, 13.19, 11.468], [12.756, 6.05, 8.235], [13.092, 1.986, 1.471], [9.021, 6.715, 8.433], [11.148, 2.477, 14.071], [8.157, 9.256, 3.156], [11.269, 0.168, 3.043], [8.478, 5.445, 5.098], [12.04, 3.899, 2.767], [11.838, 12.961, 8.23], [6.462, 4.416, 4.143], [2.781, 2.814, 9.583], [7.416, 11.708, 6.987], [10.61, 2.353, 4.083], [9.215, 10.509, 10.291], [13.866, 11.413, 4.978], [7.318, 8.957, 10.325], [5.278, 12.182, 10.159], [1.44, 11.779, 6.824], [3.284, 4.922, 10.78], [7.838, 13.986, 8.083], [9.785, 0.724, 1.124], [2.205, 4.376, 2.034], [5.227, 3.024, 9.042]], "Ge": [[9.924, 12.947, 13.602], [3.625, 1.469, 1.847], [2.346, 7.194, 13.463], [13.109, 9.909, 0.731], [1.271, 6.544, 1.61], [5.903, 3.407, 12.529], [7.62, 0.499, 10.589], [2.325, 12.025, 2.623], [12.421, 7.908, 9.912], [11.422, 1.484, 11.819], [6.007, 10.427, 8.67], [10.57, 9.514, 12.154], [7.409, 7.1, 6.577], [10.296, 8.808, 8.79], [13.229, 12.274, 12.373], [6.911, 4.77, 1.798], [9.383, 7.147, 3.484], [5.579, 0.901, 7.804], [7.665, 2.147, 4.404], [3.586, 10.978, 11.53], [5.902, 12.612, 5.144], [0.662, 3.398, 0.401], [4.913, 7.15, 12.924], [7.684, 8.164, 0.875], [13.834, 0.166, 9.059], [1.407, 3.42, 4.131], [12.841, 9.734, 6.434]], "Te": [[3.701, 13.345, 8.486], [6.252, 8.774, 4.865], [1.673, 8.274, 3.509], [1.187, 13.088, 10.966], [6.714, 2.431, 0.684], [9.922, 10.45, 0.452], [0.927, 6.159, 11.412], [13.669, 12.718, 0.774], [2.449, 1.815, 13.332], [5.893, 9.664, 12.57], [2.652, 9.075, 9.863], [8.245, 2.961, 6.994], [1.443, 0.884, 3.478], [7.465, 13.016, 12.697], [5.277, 6.849, 1.464], [3.336, 4.423, 5.66], [13.376, 10.924, 8.736], [13.357, 2.459, 10.343], [9.272, 5.751, 1.192], [9.59, 12.648, 4.25], [10.6, 6.923, 11.77], [5.24, 6.622, 8.018], [4.341, 13.044, 1.17], [12.86, 6.624, 0.873], [1.694, 9.721, 13.843], [7.074, 12.742, 2.759], [9.226, 2.558, 10.872], [5.132, 1.08, 5.254], [10.27, 9.725, 6.331], [3.606, 11.361, 4.957], [0.236, 7.614, 6.824], [11.903, 7.788, 3.561], [6.934, 5.686, 11.844], [1.518, 4.282, 7.755]]}}, "structure_as_vasp_had_left_it": {"cubic_cell_side_angstrom": 14.111, "positions_angstrom": {"As": [[4.165, 9.015, 7.688], [3.158, 9.792, 1.916], [12.796, 13.464, 5.92], [5.383, 1.529, 11.06], [13.002, 9.859, 12.247], [13.331, 4.417, 4.849], [13.414, 4.76, 12.96], [3.655, 4.184, 13.102], [10.783, 5.968, 6.783], [0.906, 0.139, 6.832], [10.739, 3.626, 7.639], [12.218, 2.469, 5.972], [11.148, 13.198, 11.489], [12.783, 6.049, 8.245], [13.102, 1.993, 1.476], [9.048, 6.729, 8.43], [11.155, 2.485, 14.083], [8.172, 9.268, 3.146], [11.277, 0.168, 3.043], [8.498, 5.448, 5.095], [12.037, 3.903, 2.776], [11.88, 12.938, 8.251], [6.456, 4.439, 4.162], [2.772, 2.804, 9.606], [7.434, 11.729, 6.987], [10.613, 2.348, 4.096], [9.217, 10.528, 10.275], [13.913, 11.42, 4.982], [7.342, 8.944, 10.297], [5.296, 12.161, 10.163], [1.484, 11.788, 6.827], [3.286, 4.923, 10.783], [7.839, 14.007, 8.095], [9.783, 0.735, 1.127], [2.196, 4.416, 2.037], [5.222, 3.018, 9.07]], "Ge": [[9.921, 12.966, 13.619], [3.612, 1.503, 1.86], [2.347, 7.242, 13.457], [13.093, 9.887, 0.735], [1.267, 6.589, 1.593], [5.897, 3.394, 12.548], [7.617, 0.489, 10.606], [2.313, 12.086, 2.639], [12.448, 7.92, 9.926], [11.436, 1.479, 11.834], [6.019, 10.418, 8.651], [10.561, 9.535, 12.151], [7.436, 7.111, 6.573], [10.326, 8.828, 8.786], [13.24, 12.28, 12.407], [6.905, 4.777, 1.811], [9.395, 7.154, 3.476], [5.573, 0.897, 7.825], [7.659, 2.16, 4.422], [3.604, 10.946, 11.532], [5.916, 12.639, 5.152], [0.65, 3.427, 0.407], [4.928, 7.121, 12.904], [7.695, 8.168, 0.862], [13.872, 0.134, 9.087], [1.39, 3.462, 4.139], [12.894, 9.736, 6.441]], "Te": [[3.698, 13.352, 8.524], [6.267, 8.781, 4.861], [1.651, 8.312, 3.509], [1.204, 13.083, 11.016], [6.683, 2.429, 0.709], [9.91, 10.459, 0.445], [0.927, 6.174, 11.412], [13.669, 12.714, 0.806], [2.437, 1.837, 13.356], [5.918, 9.631, 12.549], [2.667, 9.057, 9.844], [8.243, 2.976, 7.016], [1.418, 0.919, 3.495], [7.462, 13.001, 12.705], [5.278, 6.862, 1.441], [3.332, 4.44, 5.67], [13.439, 10.908, 8.753], [13.378, 2.439, 10.351], [9.275, 5.74, 1.189], [9.589, 12.681, 4.277], [10.599, 6.941, 11.778], [5.266, 6.61, 8.009], [4.34, 13.091, 1.181], [12.859, 6.646, 0.87], [1.67, 9.77, 13.857], [7.086, 12.77, 2.767], [9.233, 2.547, 10.882], [5.119, 1.086, 5.271], [10.318, 9.755, 6.328], [3.63, 11.367, 4.954], [0.259, 7.598, 6.822], [11.917, 7.805, 3.565], [6.96, 5.653, 11.838], [1.505, 4.261, 7.767]]}}, "notes_on_the_results": {"why_null": "Values of youngs_modulus_gpa, bulk_modulus_gpa and shear_modulus_gpa that aren't known to be sound are left out."}, "run_times": ["melt and quench on a learned NEP in LAMMPS, and an anneal on PET-MAD-S 1.6, 6 runs (97 to 103 atoms): 1,063 to 1,611 s each on 4 vCPUs (AMD EPYC).", "r²SCAN+rVV10 relaxation in our DFT code, 6 runs (97 to 103 atoms): 58 to 175 s each on 8 vCPUs (AMD EPYC, Intel Xeon).", "r²SCAN optical spectrum and HSE06 levels in our DFT code, 6 runs (97 to 103 atoms): 108 to 177 s each on 16 vCPUs (AMD EPYC, Intel Xeon)."]}